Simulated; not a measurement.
{"title": "A matched pair for the selective deposition of Mo: MoCl₅, with no inhibitor, on Mo(110) and on nitrided HfO₂", "precursor": "MoCl₅ [molybdenum pentachloride]", "co-reactant": "H₂ [hydrogen]", "series": ["Selective deposition: each precursor, with no inhibitor, on two surfaces. The first is bare Mo(110), and the second is aminated monoclinic HfO₂(001), with 3.8 bridging NH₂ and 3.8 bridging OH per nm²", "Selective deposition: MoCl₅ [molybdenum pentachloride], with no inhibitor, on two surfaces. The first is bare Mo(110), and the second is each member in turn"], "method": "Plane-wave PAW DFT, on periodic slabs. Learned potentials quenched any glass and proposed the poses and paths, and r²SCAN+rVV10 refined the lowest, so it gives the structures, bond lengths and charges. The other functionals' energies are single points on those structures, with hybrids only where the slab has a gap. A lower pose or path may exist, and only a few sorts of first reaction were searched.", "known_errors": "Such calculations failed our test of whether they predict a measured selectivity. A kinetic rule, which we fixed beforehand, turned their energies into a call of growth on one surface, on the other, or with no selectivity. It was right for 22 of 50 published cases (44%), where always saying “no selectivity” is right for 25. Of the 25 selective cases it got 6 and had 3 backwards, and it called 9 of the other 25 selective. Where all the functionals agreed it was right for 19 of 38. On 24 further cases it got 11, as does that same guess. This tests the slabs, the energies and that rule together, and says nothing of any one energy's accuracy. The simpler comparisons of rates that are given here weren't tested themselves, and neither they nor the methods' agreement should be read as a forecast of whether or where a film grows. Each surface is one small, ideal patch, which is taken to stay as it is. A rate is that of the most reactive site that was found, however scarce, so a face with few such sites can seem as reactive as one with many. Steps, grain boundaries, dirt, later reactions, the precursor's decomposition in the gas and the growth of nuclei are left out, so a ratio of first steps' rates isn't a film's selectivity. This method's transition states missed our check against measurements: r²SCAN+rVV10 put 18 of 19, mostly of small molecules on silicon and metals, lower against the gas than experiments do, and was off by 0.38 eV on average (76% of their mean size, or 3.7 decades in a rate at 250 °C), and rev-vdW-DF2 by 0.30 eV (59%). A second check judged r²SCAN+rVV10's mean errors by pass marks that we fixed beforehand. Its measurements are mostly of small molecules, and its desorptions mostly of weakly bound ones, near 200 K. The 55 free-energy barriers to desorption from metals were 22% off, mostly too high, which passes, but is no better than guessing one value for all (rev-vdW-DF2 was 30% off, mostly too low, and misses). Without Au and Ag r²SCAN+rVV10's error is 32%, which would miss. The 31 on bare oxides and graphite were 18% off, which passes (rev-vdW-DF2 was 29% off, and misses). The 20 prefactors of desorption were 1.5 decades off, mostly too high, which only just passes, but is no better than guessing one value for all. The 16 free-energy barriers to a first reaction on metals were 26% off, mostly too low, which misses (rev-vdW-DF2 was 26% off, mostly too low, and misses). The 14 free-energy barriers to a layer's decomposition on metals were 51% off, mostly too high, which misses, and is no better than guessing one value for all (rev-vdW-DF2 was 50% off, and misses). The worst was four times too high, in a perfect layer that left its fragments no free site, and 3 more layers gave no value. The 10 chances that a precursor reacts at a collision were 4.2 decades off, too high in 8, which misses, and is no better than guessing one value for all (rev-vdW-DF2 was 4.0 decades off, too high in 8, and misses). About half of those references are our estimates from the dose that saturates a face, whereas the calculation is for its best site. The 12 chances that H₂ or CH₄ reacts at a collision with a metal were 1.6 decades off, too high in 12, which passes (rev-vdW-DF2 was 1.0 decades off, too high in 10, and passes). The 43 full layers' densities were 27% off, which misses. On metals the outcome was right for 42 of 43 molecules that react on heating, and 18 of 27 that leave whole, which misses. Another 5 of its slowest cases hadn't ended. No rate was checked for a precursor of Mo, Ru or Hf, on a native oxide, or for any precursor on a layer. The nitrided HfO₂ slab isn't in its lowest form. The values here count from the slab as it was prepared, unless they say otherwise. We didn't test whether a state has taken a lower form.", "definitions": "Energies are electronic ones, in eV, with no zero-point term. A binding energy, a top and a reaction energy count from the surface and the molecule apart, and are negative where they lie lower. A reaction's top is its highest saddle, or what stands in for one, and its products may lie higher still. Its barrier is that top above the whole molecule's bound state, as it's given. No barrier was searched between that state and the gas or a path's start, so the desorption barrier is taken as the binding's size. A reaction's values are those of the site where its path was followed, and its product may lie lower at another. A table of the fastest reaction's rates takes each method's own fastest at each temperature. A star marks what is bound to the surface, and ·H a molecule or ligand that has taken up a hydrogen.", "rates": {"about": "Rates are by transition-state theory, from each named method's energies on r²SCAN+rVV10's structures, with a value for each temperature. The spread is the range of the methods' logarithms. rev-vdW-DF2 and optB88-vdW are close kin, so their agreement shows little. Gases are ideal, with their translation, rigid rotation, symmetry number and spin. Calculated vibrations are r²SCAN+rVV10's harmonic ones, of the whole molecule and of the surface's light atoms that it engages. A small imaginary one counts as real, and any under 50 cm⁻¹ is raised to that. Estimated vibrations come from a rule of ours, which turns a gas's rigid motions into soft vibrations and is fitted to calculated ones, so their prefactors are only typical ones. On 919 calculated states, most of them outside that fit, it misses the free energy's thermal part by 12% on average (about 13-fold in a rate at 280 °C), and by far more with bulky ligands, so it's shifted to match a like calculated state where there is one. Every site is taken to cover 0.2 nm², to match the calculated one, to ignore its neighbours and to trap each molecule that strikes it while it's empty. Desorption follows from that by detailed balance. “At once” marks a constant over kT/h, about 10¹³ s⁻¹, where this theory fails and no spread is given. A reaction's rate is how fast an unreacted site is converted for good, if that were its only reaction. A product can fall back until its by-product leaves, or until a further step uses it up, which is assumed to take a second. Only the time that a site spends unreacted is counted, so a rate can exceed that step's. A reaction with no barrier, whose product lies below the bound molecule, is taken straight from the gas, with no wait as that molecule, so its rate is an upper limit. An H atom that splits off an arriving molecule on a metal is assumed not to return. The rate includes the wait for a molecule, so it can't exceed the collisions, and methods that all reach that limit may still differ on the barrier. Tunnelling, other conformers and a weakly bound molecule's free gliding are left out, so the spread isn't the whole error. These are single steps on an ideal face, and not rates of growth.", "celsius": [250, 400, 550], "pressures_Pa": {"precursor": 10, "co-reactant": 100}}, "surfaces": {"Mo(110)": {"is": "bare Mo(110)", "work_function_eV": {"r²SCAN+rVV10": 4.74}}, "nitrided HfO₂": {"is": "aminated monoclinic HfO₂(001), with 3.8 bridging NH₂ and 3.8 bridging OH per nm²", "slab's_band_edges_from_the_vacuum_eV": {"r²SCAN+rVV10": {"highest_filled": -6.02, "lowest_empty": -1.75}, "HSE06-D3(BJ)": {"highest_filled": -6.7, "lowest_empty": -1.33}}}}, "precursor_on_the_clean_surfaces": {"Mo(110)": {"cell": "1.12 nm², 64 atoms before the gas, 3×3 k-points and 510 eV", "doubts": ["Some of these results are doubtful; see the notes after them."], "whole_molecule": {"held_by": "4 bonds between its Mo and the face's Mo and 8 bonds between its Cl and the face's Mo", "shortest_distances_Å": {"its Mo to the face's Mo": 2.58, "its Cl to the face's Mo": 2.41}, "its_most_stretched_bond": "Mo–Cl, by 16%", "bader_charge_of_the_bound_molecule_e": -1.8, "binding_energy_eV": {"r²SCAN+rVV10": -6.78, "rev-vdW-DF2": -6.31, "optB88-vdW": -6.23, "spread": "0.55 eV (8%)"}, "vibrations": "calculated", "desorption": {"log10_prefactor_per_second_at_400_C": 17.4, "log10_rate_constant_per_second": {"r²SCAN+rVV10": [-46.6, -32.3, -23.3], "rev-vdW-DF2": [-42.0, -28.8, -20.4], "optB88-vdW": [-41.3, -28.2, -19.9], "spread": [5.3, 3.4]}}}, "fastest_reaction_by_r²SCAN+rVV10_at_400_C": {"equation": "MoCl₅ → MoCl₄* + Cl*", "doubts": ["Some of these results are doubtful; see the notes after them."], "sort": "scission of its Mo–Cl bond", "bader_charge_of_the_gas's_atoms_at_its_end_e": -2.19, "reaction_energy_eV": {"r²SCAN+rVV10": -7.56, "rev-vdW-DF2": -6.98, "optB88-vdW": -6.85, "spread": "0.71 eV (9%)"}, "vibrations": "calculated", "notes_on_the_results": {"doubts": ["No barrier was found on the path to its product, so its rate is an upper limit."]}}, "log10_rate_of_the_fastest_reaction_per_site_per_second": {"r²SCAN+rVV10": [4.0], "rev-vdW-DF2": [4.0], "optB88-vdW": [4.0]}, "notes_on_the_results": {"doubts": ["The search for poses also met a reacted state (MoCl₅ → MoCl₃* + Cl* + Cl*) at about -7.7 eV in r²SCAN+rVV10, below the bound molecule and every product on the surface that is given. No path to it is given, so the molecule may be held more firmly than these values and rates suggest."]}}, "nitrided HfO₂": {"cell": "1.06 nm², 128 atoms before the gas, 1×1 k-points and 540 eV", "doubts": ["Some of these results are doubtful; see the notes after them."], "whole_molecule": {"held_by": "1 bond between its Mo and the face's O, 2 bonds between its Cl and the face's Hf, 1 bond between its Mo and the face's N and 4 hydrogen bonds between its Cl and the face's H", "shortest_distances_Å": {"its Mo to the face's O": 1.94, "its Cl to the face's Hf": 2.65, "its Mo to the face's N": 2.3}, "its_most_stretched_bond": "Mo–Cl, by 22%", "bader_charge_of_the_bound_molecule_e": -0.4, "binding_energy_eV": {"r²SCAN+rVV10": -1.97, "rev-vdW-DF2": -1.54, "optB88-vdW": -1.75, "HSE06-D3(BJ)": -2.19, "spread": "0.65 eV (33%)"}, "vibrations": "calculated", "desorption": {"log10_prefactor_per_second_at_400_C": 18.4, "log10_rate_constant_per_second": {"r²SCAN+rVV10": [0.8, 4.7, 7.2], "rev-vdW-DF2": [4.9, 7.9, 9.8], "optB88-vdW": [2.9, 6.3, 8.5], "HSE06-D3(BJ)": [-1.3, 3.1, 5.9], "spread": [6.2, 4.8, 3.9]}}}, "fastest_reaction_by_r²SCAN+rVV10_at_400_C": {"equation": "O–H* + MoCl₅ → O–MoCl₄* + HCl", "sort": "exchange of its Cl with the face's O–H", "lengths_at_its_top_Å": {"O–H, parting": 1.85, "H–Cl, forming": 1.34, "Mo–O, forming": 1.89}, "barrier_eV": {"r²SCAN+rVV10": 0.62, "rev-vdW-DF2": 0.56, "optB88-vdW": 0.53, "HSE06-D3(BJ)": 0.65, "spread": "0.12 eV (19%)"}, "top_eV": {"r²SCAN+rVV10": -1.35, "rev-vdW-DF2": -0.99, "optB88-vdW": -1.22, "HSE06-D3(BJ)": -1.54, "spread": "0.55 eV (41%)"}, "reaction_energy_with_the_by_product_in_the_gas_eV": {"r²SCAN+rVV10": -1.07, "rev-vdW-DF2": -0.84, "optB88-vdW": -1.03, "HSE06-D3(BJ)": -1.27, "spread": "0.43 eV (40%)"}, "the_same_with_the_product_settled_to_a_lower_form_which_the_rates_do_not_use_eV": {"r²SCAN+rVV10": -1.25, "rev-vdW-DF2": -0.88, "optB88-vdW": -1.02, "HSE06-D3(BJ)": -1.52, "spread": "0.64 eV (51%)"}, "vibrations": "calculated and estimated", "log10_prefactor_per_second_at_400_C": 13.8}, "log10_rate_of_the_fastest_reaction_per_site_per_second": {"r²SCAN+rVV10": [4.0], "rev-vdW-DF2": [3.9], "optB88-vdW": [4.0], "HSE06-D3(BJ)": [4.0]}, "other_reactions": [{"equation": "MoCl₅ → MoCl₄* + Cl*", "no_result": "DFT followed it, but its top, its product or its rate was unsound, so its values are left out. As calculated it wasn't clearly faster than those that are given, though it might be."}, {"equation": "N–H* + MoCl₅ → N–MoCl₄* + HCl", "r²SCAN+rVV10": {"reaction_energy_with_the_by_product_in_the_gas_eV": -1.8}}], "notes_on_the_results": {"doubts": ["The bound molecule has a bond far longer than in the gas (Mo–Cl, by 22%), so it's only loosely called whole.", "D3's coefficients for Mo switch near these structures, by a step of about 0.11 eV for each such atom, so HSE06-D3(BJ)'s values are less sure."]}}}, "co_reactant_on_the_clean_surface": {"Mo(110)": {"cell": "1.12 nm², 64 atoms before the gas, 3×3 k-points and 510 eV", "whole_molecule": {"held_by": "2 bonds between its H and the face's Mo", "shortest_distances_Å": {"its H to the face's Mo": 1.88}, "its_most_stretched_bond": "H–H, by 17%", "bader_charge_of_the_bound_molecule_e": -0.17, "binding_energy_eV": {"r²SCAN+rVV10": -0.5, "rev-vdW-DF2": -0.4, "optB88-vdW": -0.35, "spread": "0.15 eV (30%)"}, "vibrations": "calculated", "desorption": {"log10_prefactor_per_second_at_400_C": 14.4, "log10_rate_constant_per_second": {"r²SCAN+rVV10": [10.2, 11.2, 11.7], "rev-vdW-DF2": [11.1, 11.9, 12.3], "optB88-vdW": [11.6, 12.3, 12.6], "spread": [1.4, 1.1, 0.9]}}}, "fastest_reaction_by_r²SCAN+rVV10_at_400_C": {"equation": "H₂ → H* + H*", "doubts": ["Some of these results are doubtful; see the notes after them."], "sort": "scission of its H–H bond", "lengths_at_its_top_Å": {"H–H, parting": 1.06}, "bader_charge_of_the_gas's_atoms_at_its_end_e": -0.98, "barrier_eV": {"r²SCAN+rVV10": 0.05, "rev-vdW-DF2": 0.07, "optB88-vdW": 0.08, "spread": "0.03 eV"}, "top_eV": {"r²SCAN+rVV10": -0.45, "rev-vdW-DF2": -0.34, "optB88-vdW": -0.27, "spread": "0.18 eV (40%)"}, "reaction_energy_eV": {"r²SCAN+rVV10": -1.62, "rev-vdW-DF2": -1.41, "optB88-vdW": -1.33, "spread": "0.29 eV (18%)"}, "vibrations": "calculated", "log10_prefactor_per_second_at_400_C": 13.0, "notes_on_the_results": {"doubts": ["By r²SCAN+rVV10 at 400 °C its H could return within a second, so its rate holds only if that H is carried off."]}}, "log10_rate_of_the_fastest_reaction_per_site_per_second": {"r²SCAN+rVV10": [6.2, 6.2, 6.1], "rev-vdW-DF2": [6.2, 6.1, 6.0], "optB88-vdW": [6.2, 6.0, 5.9], "spread": [0.0, 0.2, 0.2]}}}, "comparison": {"about": "These are calculated steps on ideal slabs, and no forecast of whether or where a film grows, even where the methods agree. A rule that we built on such steps called 22 of 50 published cases of selective deposition rightly (44%), where always saying “no selectivity” gets 25. What follows comes from the same states as the rates above. The precursor's uptake is how often an empty site gains it for at least a second. Where the bound molecule stays that long, every collision is assumed to count, less any that a calculated saddle before that state turns back. Otherwise it's the collisions times the chance of its likeliest reaction that leaves its central atom there. It has a range where a product can fall back or carry that atom off, or where the whole molecule, if it ignored its neighbours, would fill most sites but leaves within a second, as the further step that uses that state up takes a second or no time. Where r²SCAN+rVV10 has a by-product leave within that second, its calculated exit is the further step, and gives no range.", "log10_of_the_precursor's_uptake_on_Mo(110)_over_that_on_nitrided HfO₂": {"r²SCAN+rVV10": [0.0, 0.0, 0.0], "rev-vdW-DF2": [0.0, 0.0, 0.1], "optB88-vdW": [0.0, 0.0, 0.0], "spread": [0.0, 0.0, 0.1]}, "at_400_C": "By r²SCAN+rVV10, on Mo(110) the precursor binds by 6.8 eV and stays, and is assumed to be taken up at every collision, which is an upper limit, as any barrier on its way in is left out. On nitrided HfO₂ the precursor is taken up by reacting (O–H* + MoCl₅ → O–MoCl₄* + HCl), at about 10^4 s⁻¹. Its calculated uptake is within tenfold on the two by all 3 methods. It's over 1 s⁻¹ on both by all 3 methods."}, "run_times": {"about": "Measured hours of all the calculations that this pair draws on, most of which other records share. A card is a GPU.", "programs": ["dft", "dft", "PET-MAD-S 1.6.0", "simple-dftd3 1.7"], "r²SCAN+rVV10": {"core_hours": 927.08}, "rev-vdW-DF2": {"core_hours": 32.88}, "optB88-vdW": {"core_hours": 27.86}, "HSE06-D3(BJ)": {"core_hours": 113.72}, "searches, and other runs": {"core_hours": 118.68, "card_hours": 0.13}}}